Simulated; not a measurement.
{"formula": "LaAc5P6", "space_group": "C2/m", "property": "band gap", "method": {"name": "HSE06, without phonons or spin–orbit coupling, but for the values that name the coupling", "program": "dft", "known_error": "In our tests on 27 semiconductors to which it gave under 1 eV, HSE06 missed the measured gap by 0.2 eV on average."}, "notes": ["The change that spin–orbit coupling makes to the gap is from HSE06 made self-consistent with it.", "In our tests on 16 gaps under 4 eV, HSE06 with the coupling was 0.2 eV narrower than measured on average, and it can be 1 eV narrower in an ionic crystal.", "Coordinates of k are in the reciprocal axes of the conventional cell."], "values": {"band_gap_eV": 0.47, "gap_type": "indirect", "valence_top_at": "Γ", "conduction_bottom_at": "zone-boundary point k = (0, 1, 0)", "least_direct_gap_eV": 0.67, "least_direct_gap_at": "zone-boundary point k = (0, 1, 0)", "band_gap_with_spin_orbit_eV": 0.39, "least_direct_gap_with_spin_orbit_eV": 0.44}, "structure": {"cell": {"a": 7.656, "b": 13.261, "c": 7.657, "beta": 109.48}, "sites": [["La", "2a", 0, 0, 0], ["Ac", "2d", 0, 0.5, 0.5], ["Ac", "4g", 0, 0.3335, 0], ["Ac", "4h", 0, 0.1668, 0.5], ["P", "4i", 0.2456, 0, 0.7532], ["P", "8j", 0.2462, 0.164, 0.2469]], "relaxed_in": "r²SCAN+rVV10", "starting_structure": "a calculated one from the Alexandria database"}, "ground_state": {"method": "r²SCAN+rVV10", "program": "dft", "energy_above_hull_meV_per_atom": 6, "band_gap_eV": 0.29, "band_gap_with_spin_orbit_eV": 0.21, "magnetic_order": "none"}, "notes_on_the_results": {"notes": ["The coupling changes the ground state's gap by at most a third, and on average narrows its direct gaps by under a third of the least one, so the bands are taken not to be inverted by it."]}, "run_times": {"this_property": ["HSE06 single point (12 atoms, 36 k-points): 34 s on 16 vCPUs (AMD EPYC).", "HSE06 single point with band energies, 6 runs (12 atoms): from 14 s (3×3×3 k-mesh, bands at 1 k-point) to 41 s (3×3×3 k-mesh, bands at 8 k-points) on 32 vCPUs, summing to 3.4 min.", "HSE06+SOC single point with band energies, 3 runs (12 atoms, 3×3×3 k-mesh): from 21 min (bands at 1 k-point) to 72 min (bands at 5 k-points) on 32 vCPUs (Intel Xeon), summing to 2.1 h.", "Together these used 70 vCPU-hours."]}}